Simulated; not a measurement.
{"formula": "Sr2CuRhO5", "space_group": "Cmc2_1", "property": "electric field gradients and quadrupole couplings", "method": {"name": "r²SCAN+U (U = 3 eV on Cu)", "program": "dft", "known_error": "In our tests on 74 crystals, none a known magnet or with a U, 83 quadrupole couplings lay typically 10% from the measured ones, but small ones can be far off, and in four salts with nearly degenerate d orbitals Fe's Mössbauer splittings were mostly 1.6 to 3 times too large."}, "notes": ["The gradients are for atoms at rest. Vzz is the tensor's principal value of largest size. A coupling is the size of eQVzz/h, for the isotope's tabulated quadrupole moment Q (Stone, IAEA, INDC(NDS)-0833, 2021). A site's number counts its element's sites in the structure's order.", "The gradients are those of the magnetic state, whose order, uneven filling of the orbitals or slight distortion can give a site a gradient or an asymmetry that the structure's symmetry forbids. Where it makes a site's atoms differ, the largest is given. An NQR line leaves out the hyperfine field of that order, which would split it.", "The remaining notes are on the crystal's structure and ground state.", "r²SCAN+U can choose the wrong magnetic order, or give one to a crystal that really has none.", "Where Cu is beyond divalent, the gap and the moments can be false: r²SCAN with a U gave both to LaCuO₃, whose films are paramagnetic metals (Wang et al., arXiv:2504.07369, 2025)."], "caution": "Some of these results are doubtful; see the notes after them.", "values": {"sites": {"Sr1": {"Vzz_1e21_V_per_m2": -8.12, "asymmetry": 0.92, "isotope": "87Sr", "quadrupole_coupling_size_MHz": 59.9, "highest_NQR_line_MHz": 9.25}, "Sr2": {"Vzz_1e21_V_per_m2": -5.36, "asymmetry": 0.57, "isotope": "87Sr", "quadrupole_coupling_size_MHz": 39.5, "highest_NQR_line_MHz": 6.41}, "Cu": {"Vzz_1e21_V_per_m2": 7.62, "asymmetry": 0.89, "Vzz_axis": "along c", "isotope": "63Cu", "quadrupole_coupling_size_MHz": 40.5, "highest_NQR_line_MHz": 22.8}, "Rh": {"Vzz_1e21_V_per_m2": 10.1, "asymmetry": 0.88}, "O1": {"Vzz_1e21_V_per_m2": 5.08, "asymmetry": 0.59, "isotope": "17O", "quadrupole_coupling_size_MHz": 3.15, "highest_NQR_line_MHz": 0.891}, "O2": {"Vzz_1e21_V_per_m2": -9.21, "asymmetry": 0.93, "isotope": "17O", "quadrupole_coupling_size_MHz": 5.7, "highest_NQR_line_MHz": 1.52}, "O3": {"Vzz_1e21_V_per_m2": 8.07, "asymmetry": 0.87, "isotope": "17O", "quadrupole_coupling_size_MHz": 4.99, "highest_NQR_line_MHz": 1.35}, "O4": {"Vzz_1e21_V_per_m2": 10.4, "asymmetry": 0.64, "isotope": "17O", "quadrupole_coupling_size_MHz": 6.41, "highest_NQR_line_MHz": 1.8}, "O5": {"Vzz_1e21_V_per_m2": 10.2, "asymmetry": 0.16, "isotope": "17O", "quadrupole_coupling_size_MHz": 6.31, "highest_NQR_line_MHz": 1.88}}}, "structure": {"cell": {"a": 3.334, "b": 14.555, "c": 9.608}, "sites": [["Sr", "4a", 0, 0.1208, 0], ["Sr", "4a", 0, 0.1236, 0.4014], ["Cu", "4a", 0, 0.4611, 0.2294], ["Rh", "4a", 0, 0.2145, 0.6951], ["O", "4a", 0, 0.0736, 0.6747], ["O", "4a", 0, 0.288, 0.066], ["O", "4a", 0, 0.2916, 0.324], ["O", "4a", 0, 0.349, 0.6982], ["O", "4a", 0, 0.4956, 0.4177]], "relaxed_in": "r²SCAN+U (U = 3 eV on Cu)", "starting_structure": "a calculated one from the Alexandria database"}, "ground_state": {"method": "r²SCAN+U", "program": "dft", "energy_above_hull_meV_per_atom": 95, "magnetic_order": "antiferromagnetic"}, "notes_on_the_results": {"notes": ["By Löwdin's projections, Cu's d orbitals hold 9.33 electrons, and dxy + dx²−y² − (dxz + dyz)/2 − dz² is +0.19, with z along the axis of Vzz. These counts move charge from anions to cations, so they compare only between sites with like neighbours, and to about 0.03 electron. A positive imbalance makes Vzz more positive, but uneven p orbitals, which aren't counted, often outweigh it.", "Where the asymmetry is near 1, Vzz's sign and axis say little.", "The remaining notes are on the crystal's structure and ground state.", "In its magnetic order, a distortion strains the crystal by up to 0.3% and shifts atoms by up to 0.05 Å, which is averaged out in the structure that is given.", "The electrons with a U may settle in several states, and this is the lowest that a search found in this cell.", "The crystal has moments on Rh, which has no U, and in our tests on such compounds so narrow a gap in r²SCAN+U was typically a seventh of HSE06's.", "The ground state leaves out spin–orbit coupling, which is strong on Rh, and can change or remove the moments, and with them the order and any gap."]}, "run_times": {"this_property": ["r²SCAN+U single point with electric field gradients (36 atoms, 270 k-points, spin-polarised): 6.1 min on 16 vCPUs (AMD EPYC).", "r²SCAN+U single point (36 atoms, 270 k-points, spin-polarised): 8.6 min on 16 vCPUs (AMD EPYC).", "Together these used 3.9 vCPU-hours."]}}